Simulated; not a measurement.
{"formula": "Ba2In2Ge", "space_group": "C2/m", "property": "Bader charges", "method": {"name": "r²SCAN, with Bader's analysis of the density", "program": "our DFT code", "known_error": "In our tests on over 100 crystals, our DFT code's and VASP's mean charges of an element differed by 0.01 e in the median, and by about 0.3 e at most, in perchlorates, where our DFT code's match a calculation with all the electrons."}, "notes": ["Sites are numbered by element in the order of the structure's list, and are given only where an element's atoms differ by 0.05 e or more.", "A Bader charge is not an oxidation state: in a salt it's usually smaller, and in an alloy it also counts how the atoms share the space.", "Our own script averages the atoms' charges, and gives any maximum of the density on a bond between two like atoms of a non-metal or metalloid to those atoms.", "Electrons between the atoms, as in an electride, count as an atom's unless the density has a maximum there."], "structure": {"cell": {"a": 13.284, "b": 4.55, "c": 12.696, "beta": 112.81}, "sites": [["Ba", "4i", 0.0989, 0, 0.3959], ["Ba", "4i", 0.2884, 0, 0.8641], ["In", "4i", 0.0161, 0, 0.8976], ["In", "4i", 0.3752, 0, 0.375], ["Ge", "4i", 0.4212, 0, 0.1789]], "relaxed_in": "r²SCAN", "starting_structure": "a calculated one from the Alexandria database"}, "values": {"mean_charges_e": {"Ba": 1.2, "In": -0.65, "Ge": -1.11}, "charges_of_unlike_sites_e": {"Ba1": 1.16, "Ba2": 1.23, "In1": -0.37, "In2": -0.92}, "mean_basin_volumes_Å3": {"Ba": 32.0, "In": 39.2, "Ge": 34.4}}, "ground_state": {"method": "r²SCAN", "program": "our DFT code", "energy_above_hull_meV_per_atom": 80, "magnetic_order": "none"}, "run_times": {"this_property": ["Our DFT code, r²SCAN single point with Bader charges (10 atoms, 288 k-points): 11 s on 16 vCPUs (AMD EPYC)."]}}